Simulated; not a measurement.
{"formula": "VW5Mo6", "space_group": "Immm", "property": "Bader charges", "method": {"name": "r²SCAN, with Bader's analysis of the density", "program": "our DFT code", "known_error": "In our tests on over 100 crystals, our DFT code's and VASP's mean charges of an element differed by 0.01 e in the median, and by about 0.3 e at most, in perchlorates, where our DFT code's match a calculation with all the electrons."}, "notes": ["Sites are numbered by element in the order of the structure's list, and are given only where an element's atoms differ by 0.05 e or more.", "A Bader charge is not an oxidation state: in a salt it's usually smaller, and in an alloy it also counts how the atoms share the space.", "Our own script averages the atoms' charges, and gives any maximum of the density on a bond between two like atoms of a non-metal or metalloid to those atoms.", "Electrons between the atoms, as in an electride, count as an atom's unless the density has a maximum there.", "The values leave out spin–orbit coupling."], "values": {"mean_charges_e": {"V": 0.82, "W": -0.12, "Mo": -0.04}, "charges_of_unlike_sites_e": {"W1": -0.15, "W2": -0.06, "W3": -0.16, "Mo1": -0.08, "Mo2": -0.02}, "mean_basin_volumes_Å3": {"V": 10.6, "W": 16.6, "Mo": 15.5}}, "structure": {"cell": {"a": 4.45, "b": 6.286, "c": 13.341}, "sites": [["V", "2a", 0, 0, 0], ["W", "2d", 0.5, 0, 0.5], ["W", "4i", 0, 0, 0.3338], ["W", "4j", 0.5, 0, 0.1661], ["Mo", "4h", 0, 0.2524, 0.5], ["Mo", "8l", 0, 0.2488, 0.1658]], "relaxed_in": "r²SCAN", "starting_structure": "a calculated one from the Alexandria database"}, "ground_state": {"method": "r²SCAN", "program": "our DFT code", "energy_above_hull_meV_per_atom": 0, "magnetic_order": "none"}, "run_times": {"this_property": ["Our DFT code, r²SCAN single point with Bader charges (12 atoms, 480 k-points): 54 s on 4 vCPUs (AMD EPYC)."]}}